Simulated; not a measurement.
{"formula": "CdSO4", "space_group": "Pmn2_1", "property": "relaxed structure and ground state", "method": {"name": "rVV10", "program": "VASP 6.6.1", "in_general": "The crystal is relaxed with density functional theory in VASP, a plane-wave PAW code, using rVV10, a nonlocal van der Waals functional, with spin. DFT starts from a learned potential's guess (PET-MAD or PET-OMat) where that lies near the starting structure, and from the starting structure too where the guess goes far. A few collinear magnetic orders are tried wherever a moment survives, and the relaxation keeps the starting symmetry unless such an order lowers it. All this is at 0 K, for perfectly ordered crystals, without zero-point energy, spin–orbit coupling or a Hubbard U. VASP gives the energies, forces and stresses, and our own optimiser moves the atoms and the cell, with the stress corrected for the finite cutoff.", "caveats": ["This is the usual orthorhombic CdSO₄. We have no sound structure of the trigonal form that has also been reported."]}, "structure": {"cell": {"a": 6.647, "b": 4.734, "c": 4.778}, "sites": [["Cd", "2a", 0, 0.1464, 0], ["S", "2a", 0, 0.6634, 0.4823], ["O", "2a", 0, 0.3523, 0.428], ["O", "2a", 0, 0.7008, 0.7939], ["O", "4b", 0.1796, 0.8033, 0.3479]], "relaxed_in": "rVV10", "starting_structure": "a measured one from the Crystallography Open Database", "before_relaxation": {"space_group": "Pmn2_1", "cell": {"a": 6.558, "b": 4.698, "c": 4.719}, "sites": [["Cd", "2a", 0, 0.1416, 0], ["S", "2a", 0, 0.6657, 0.4806], ["O", "2a", 0, 0.36, 0.4203], ["O", "2a", 0, 0.7009, 0.7921], ["O", "4b", 0.1798, 0.8052, 0.3513]]}}, "values": {"volume_Å3_per_atom": 12.53, "density_g_per_cm3": 4.61, "formation_energy_eV_per_atom": -1.425, "band_gap_eV": 2.87, "least_direct_gap_eV": 3.2, "magnetic_order": "none"}, "measured": ["Measured at an unlisted temperature: a = 6.558 Å, b = 4.698 Å and c = 4.719 Å (Zeitschrift für Kristallographie 153, 121, 1980; COD 8103529). The relaxed volume is 3.4% larger. In the measured cell, the relaxed fractional coordinates put every atom within 0.05 Å of its measured place."], "notes_on_the_results": {"notes": ["Relaxed CdSO₄: space group Pmn2_1, 12 atoms in the primitive cell, 12.53 Å³ per atom, 4.61 g/cm³", "Neighbours: Cd has 8 O (4 at 2.26 to 2.33 and 4 at 2.61 to 2.90 Å). S has 4 O (2 at 1.50 and 2 at 1.51 Å). O1 has 1 S at 1.50 Å and 2 Cd at 2.27 and 2.90 Å. O2 has 1 S at 1.50 Å and 2 Cd at 2.33 and 2.80 Å. O3 has 1 S at 1.51 Å and 2 Cd at 2.26 and 2.61 Å. The shortest Cd–S distance is 3.25 Å.", "Formation energy: −1.425 eV per atom, from hcp Cd (space group P6_3/mmc), orthorhombic S₈ (space group Fddd) and O₂ molecules.", "Magnetism: no moments survive from a start with parallel spins.", "Band gap (rVV10): 2.87 eV, indirect, from the zone-boundary point k = (0, 0.5, 0) to Γ. The least direct gap is 3.20 eV, at Γ. Here k is in the reciprocal axes of the conventional cell."]}, "run_times": {"this_calculation": ["VASP, rVV10 single point, 2 runs (12 atoms): 41 s (36 k-points, spin-polarised, light settings) and 71 s (150 k-points) on 16 vCPUs (Intel Xeon).", "The learned potential PET-OMat, finite-difference Hessian to precondition DFT's relaxation (12 atoms): 10 s on 4 vCPUs (Intel Xeon).", "VASP, rVV10 relaxation (12 atoms, 36 k-points, 4 steps): 1.7 min on 16 vCPUs (Intel Xeon).", "VASP, rVV10 single point with band energies (12 atoms, 72 k-points, bands at 121 k-points): 58 s on 16 vCPUs (AMD EPYC).", "Together these used 73 vCPU-minutes."]}}